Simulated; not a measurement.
{"formula": "MnSb", "space_group": "Pmma", "property": "a calculation that gave no result", "of": {"calculation": "magnetocrystalline anisotropy", "settings": {"functional": "r2SCAN", "self-consistent": false}}, "method": {"name": "magnetocrystalline anisotropy, for the crystal as relaxed in r²SCAN", "program": "dft"}, "notes": ["The remaining notes are on the crystal's structure and ground state.", "r²SCAN can give a metal moments that are too large, or that the real one lacks, and can choose the wrong order.", "r²SCAN's large moments on Mn made several metals' volumes over 5% too large in our tests."], "structure": {"cell": {"a": 5.456, "b": 4.284, "c": 7.549}, "sites": [["Mn", "2a", 0, 0, 0], ["Mn", "2f", 0.25, 0.5, 0.1919], ["Sb", "2e", 0.25, 0, 0.4037], ["Sb", "2f", 0.25, 0.5, 0.8219]], "relaxed_in": "r²SCAN", "starting_structure": "a calculated one from the Open Quantum Materials Database"}, "ground_state": {"method": "r²SCAN", "program": "dft", "energy_above_hull_meV_per_atom": 137, "magnetic_order": "antiferromagnetic"}, "notes_on_the_results": {"notes": ["The anisotropy is not settled, since the spins' response to spin–orbit coupling comes out unstable. An unstable response may be the method's fault, or the calculated collinear order may be no minimum.", "The remaining notes are on the crystal's structure and ground state.", "The crystal lies 137 meV per atom above another structure of this formula, in space group P6_3/mmc."]}, "run_times": {"this_calculation": ["r²SCAN single point with force-theorem magnetic anisotropy, stopped by an error, 3 runs (16 atoms, 120 k-points, spin-polarised): 45 s to 3.4 min each on 16 vCPUs, summing to 6.6 min."]}}